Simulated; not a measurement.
{"formula": "Zr(SO4)2", "space_group": "Pnma", "property": "spin–orbit splittings at the band edges", "method": {"name": "r²SCAN with spin–orbit coupling", "program": "dft", "known_error": "In our tests on 11 semiconductors with no atom heavier than tellurium, r²SCAN's split-off energies were typically 5% under the measured ones (in Carrier and Wei, arXiv:cond-mat/0403409), while its gaps are usually too narrow, and its spin splittings have had only one test against measurement (Sakano et al., arXiv:1205.3005)."}, "notes": ["The bands, and so the gap, were made self-consistent with spin–orbit coupling, with no atom moved.", "The crystal has an inversion, which with time reversal keeps every level twofold, so no band's spins are split.", "Coordinates of k are in the reciprocal axes of the conventional cell.", "The remaining notes are on the crystal's structure and ground state.", "The gap in r²SCAN is typically 20 to 30% too narrow, by our tests."], "values": {"r²SCAN_gap_without_the_coupling_eV": 4.28, "r²SCAN_gap_with_the_coupling_eV": 4.28, "valence_top_at": "Γ", "conduction_bottom_at": "zone-boundary point k = (0.5, 0, 0)", "valence_spin_splitting_meV": 0, "valence_spin_splitting_coefficient_α_eV_Å": 0, "conduction_spin_splitting_meV": 0, "conduction_spin_splitting_coefficient_α_eV_Å": 0}, "structure": {"cell": {"a": 8.628, "b": 5.472, "c": 10.974}, "sites": [["Zr", "4c", 0.2448, 0.25, 0.1038], ["S", "4c", 0.1469, 0.25, 0.4075], ["S", "4c", 0.4989, 0.25, 0.6553], ["O", "4c", 0.0693, 0.25, 0.9675], ["O", "4c", 0.1081, 0.25, 0.747], ["O", "4c", 0.2613, 0.25, 0.3081], ["O", "4c", 0.4879, 0.25, 0.1428], ["O", "8d", 0.1052, 0.5334, 0.1622], ["O", "8d", 0.1672, 0.0297, 0.4825]], "relaxed_in": "r²SCAN", "starting_structure": "a calculated one from the Materials Project"}, "ground_state": {"method": "r²SCAN", "program": "dft", "energy_above_hull_meV_per_atom": 0, "magnetic_order": "none"}, "notes_on_the_results": {"notes": ["Without the coupling, neither edge is a threefold level that lies clear of the other bands, so no split-off energy is given."]}, "run_times": {"this_property": ["r²SCAN+SOC single point with band energies (44 atoms, 24 k-points, with a search for the band edges over many further k-points): 42 s on 16 vCPUs (AMD EPYC)."]}}